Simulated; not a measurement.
{"formula": "Na3Sc3CrO8", "space_group": "R-3m", "property": "magnetic ground state among collinear orders", "method": {"name": "r²SCAN+U (U = 1 eV on Cr)", "program": "dft", "known_error": "On oxides and halides with a U in our tests, it told rightly whether a magnet has a net moment or is an antiferromagnet in 158 of 184, missed measured ordered moments by 0.3 μB on average, and gave an order to 10 of 11 that really have none. Its competing phases and elements may have used any of our builds. Put on one zero, their energies agreed within 0.13 meV per atom in nine of ten, but about one magnetic run in fifty ended in another state."}, "notes": ["The moments are spins alone, and a site's is that within a sphere whose radius is about 0.4 of its atom's shortest bond."], "caution": "Some of these results are doubtful; see the notes after them.", "values": {"magnetic_order": "antiferromagnetic", "kind_of_order_is_decided_in_this_method": false, "net_moment_μB_per_formula_unit": 0.0, "site_moments_μB": {"Cr": [1.72, -1.72]}, "list_of_orders": [{"order": "the ground state's order (spins opposed in 2/3 of the Cr–Cr pairs at 6.19 Å and 1/3 at 6.49 Å)", "energy_meV_per_magnetic_atom": -0.4}, {"order": "spins opposed in 2/3 of the Cr–Cr pairs at 6.19 Å and 2/3 at 6.49 Å", "energy_meV_per_magnetic_atom": -0.3}, {"order": "parallel spins", "energy_meV_per_magnetic_atom": 0}, {"order": "spins opposed in none of the Cr–Cr pairs at 6.19 Å and all at 6.49 Å", "energy_meV_per_magnetic_atom": 0.4}]}, "structure": {"cell": {"a": 6.185, "c": 16.249}, "sites": [["Na", "9d", 0.5, 0, 0.5], ["Sc", "9e", 0.5, 0, 0], ["Cr", "3a", 0, 0, 0], ["O", "6c", 0, 0, 0.2662], ["O", "18h", 0.1542, 0.8458, 0.0641]], "relaxed_in": "r²SCAN+U (U = 1 eV on Cr)", "starting_structure": "a calculated one from the Alexandria database"}, "ground_state": {"method": "r²SCAN+U", "program": "dft", "energy_above_hull_meV_per_atom": 66}, "notes_on_the_results": {"notes": ["By their coarse meshes of k-points, the list's energies can be several meV off.", "The lowest orders that were compared lie within 1 meV per magnetic atom of each other, so in this method the crystal would order only below about 10 K, if at all, unless other pairs of spins couple more strongly.", "The magnetic order is undecided, since the lowest states are too close to rank with confidence. One of them has a net moment of 2.0 μB per formula unit, and the values are for another. Spins are opposed in 2/3 of the Cr–Cr pairs at 6.19 Å and in 1/3 at 6.49 Å. The spins form alternating (101) layers, 5.1 Å apart. With its spins parallel, the net moment is 2.00 μB per formula unit, which counts the spin outside the spheres too.", "This is the lowest state found from five collinear starts. The list's distances and energies, per Cr, are from rougher runs with fewer k-points, on the structure relaxed from parallel spins. With the full k-points, and relaxed only where that promised a gain, this state lies 0.4 meV per Cr below parallel spins. Relaxing this order promised next to no gain, so its structure is the one to which the parallel start relaxed. The gap depends on the order: in r²SCAN+U and on the same k-points, another state, with a net moment of 2.0 μB per formula unit, has a gap that is 0.20 eV narrower. The list leaves out the state without moments, which lies at +1851.", "The electrons with a U may settle in several states, and this is the lowest that a search found in this cell.", "In our tests on oxides of tetravalent or pentavalent Cr, so narrow a gap in r²SCAN with a U was typically a quarter of HSE06's. So it may be several times too narrow, though the only one that we could set against measurement was too wide."]}}